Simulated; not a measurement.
{"formula": "K2Ac2Ti3O10", "space_group": "I4/mmm", "property": "relaxed structure and formation energy", "method": {"name": "r²SCAN", "program": "dft", "known_error": "On oxides and halides in our tests, it missed measured formation enthalpies by 0.07 eV per atom and volumes by 1% on average."}, "notes": ["A learned potential took the relaxation's first steps, and DFT finished it. No distortion of lower symmetry was looked for, except any that an order of spins or orbitals brings, so the crystal may be unstable against one.", "The values with spin–orbit coupling rest on a further run, with no atom moved. All the others leave it out.", "The hull is built from a list of measured and predicted phases of these elements, in the same method. Most of those were relaxed by a learned potential and then loosely by DFT, which in a few left the potential's cell as it was.", "In our tests the cohesive energies of 22 transition metals missed by 0.4 eV per atom on average, and a compound carries its elements' errors in proportion.", "A label such as Ti1 counts that element's sites, in the structure's order.", "The formation energy is relative to bcc K, fcc Ac, ω-Ti (lower in r²SCAN than its usual form) and O₂ molecules.", "Our list of phases has no other structure of this formula, so none was compared.", "Actinium has no stable isotope, so this crystal is radioactive.", "The gap in r²SCAN is typically 20 to 30% too narrow, by our tests."], "structure": {"cell": {"a": 3.917, "c": 30.072}, "sites": [["K", "4e", 0, 0, 0.2922], ["Ac", "4e", 0, 0, 0.4279], ["Ti", "2a", 0, 0, 0], ["Ti", "4e", 0, 0, 0.1432], ["O", "4c", 0, 0.5, 0], ["O", "4e", 0, 0, 0.0642], ["O", "4e", 0, 0, 0.2008], ["O", "8g", 0, 0.5, 0.1302]], "relaxed_in": "r²SCAN", "before_relaxation": {"source": "a guess, made by putting other elements into another crystal's structure, and relaxing or resizing it with learned potentials", "space_group": "I4/mmm", "cell": {"a": 3.909, "c": 30.138}, "sites": [["K", "4e", 0, 0, 0.2928], ["Ac", "4e", 0, 0, 0.4282], ["Ti", "2a", 0, 0, 0], ["Ti", "4e", 0, 0, 0.1424], ["O", "4c", 0, 0.5, 0], ["O", "4e", 0, 0, 0.0643], ["O", "4e", 0, 0, 0.1999], ["O", "8g", 0, 0.5, 0.1293]]}}, "values": {"formation_energy_eV_per_atom": -3.333, "energy_above_hull_meV_per_atom": 0, "cohesive_energy_eV_per_atom": 6.35, "band_gap_eV": 2.46, "gap_is_direct": false, "least_direct_gap_eV": 2.52, "density_g_per_cm3": 6.02, "volume_Å3_per_atom": 13.57, "magnetic_order": "none", "formation_energy_with_spin_orbit_eV_per_atom": -3.33, "band_gap_with_spin_orbit_eV": 2.41, "least_direct_gap_with_spin_orbit_eV": 2.41, "dimensions_of_bonding": 3, "is_polar": false, "nearest_neighbours_Å": {"Ti–O": 1.73, "Ac–O": 2.62, "K–O": 2.75}, "neighbours": {"K": "9 O (1 at 2.75, 4 at 2.78 and 4 at 3.05 Å)", "Ac": "12 O (4 at 2.62, 4 at 2.78 and 4 at 2.92 Å) [AcO₁₂ cuboctahedron]", "Ti1": "6 O (2 at 1.93 and 4 at 1.96 Å) [TiO₆ octahedron]", "Ti2": "6 O (1 at 1.73, 4 at 2.00 and 1 at 2.38 Å) [TiO₆ octahedron, uneven bonds, angles 79 to 101°]", "O1": "2 Ti at 1.96 Å (180° apart) and 4 Ac at 2.92 Å", "O2": "2 Ti at 1.93 and 2.38 Å (180° apart) and 4 Ac at 2.78 Å", "O3": "1 Ti at 1.73 Å and 5 K (1 at 2.75 and 4 at 2.78 Å)", "O4": "2 Ti at 2.00 Å (157° apart), 2 Ac at 2.62 Å and 2 K at 3.05 Å"}, "shortest_distances_of_other_pairs_Å": {"K–Ti": 3.38, "Ac–Ti": 3.5, "K–K": 3.76, "Ac–Ac": 3.92, "Ti–Ti": 3.92}, "lowest_mixture_of_other_formulas": [{"formula": "Ac2Ti2O7", "space_group": "Cmc2_1", "share_of_atoms": 0.647, "formation_energy_eV_per_atom": -3.639, "structure_is_by_analogy": true}, {"formula": "K2TiO3", "space_group": "Cmcm", "share_of_atoms": 0.353, "formation_energy_eV_per_atom": -2.655, "structure_is_from": "the Materials Project"}], "energy_above_that_mixture_meV_per_atom": -42}, "notes_on_the_results": {"notes": ["Through its 12 O, Ac shares faces with 5 Ac and 8 Ti, and corners with 8 Ac. Through its 6 O, Ti1 shares faces with 8 Ac, and corners with 6 Ti (Ti–O–Ti 180°). Through its 6 O, Ti2 shares faces with 4 Ac, and corners with 5 Ti (Ti–O–Ti 157 to 180°). That count leaves out K.", "The relaxed crystal is itself among the listed phases, one built by analogy with a form of K₂La₂Ti₃O₁₀.", "No moments survive from a start with parallel spins.", "The band gap is indirect, from the zone-boundary point k = (0.5, 0.5, 0.5) to the zone-boundary point k = (0, 0, 1). The least direct gap lies at Γ. Here k is in the reciprocal axes of the conventional cell."]}, "run_times": {"relaxation_and_ground_state": ["The learned potential PET-MAD, first guess at the structure, which DFT may not use (17 atoms): 12 s on 4 vCPUs (AMD EPYC).", "r²SCAN single point, 3 runs (17 atoms): from 12 s (25 k-points) to 53 s (49 k-points, spin-polarised) on 4 vCPUs (Intel Xeon), summing to 1.7 min.", "r²SCAN relaxation (17 atoms, 49 k-points, 9 steps): 2.4 min on 4 vCPUs (Intel Xeon).", "r²SCAN single point with band energies, 2 runs (17 atoms, 49 k-points): 35 s (bands at 21 k-points) and 37 s (bands at 44 k-points) on 4 vCPUs (Intel Xeon).", "r²SCAN+SOC single point with band energies (17 atoms, 25 k-points, bands at 9 k-points): 51 s on 16 vCPUs (Intel Xeon).", "Together these used 35 vCPU-minutes."]}}